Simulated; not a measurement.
{"formula": "GaTaO4", "space_group": "P2/c", "property": "large polarons", "method": {"name": "r²SCAN, by Fröhlich's model and Feynman's solution of it, from the band masses, the Born charges and the vibrations at Γ", "program": "dft", "known_error": "In our tests on six simple semiconductors and halides, the electrons' coupling lay within 20% of the value that follows from measurements in five (listed by Devreese, arXiv:cond-mat/0004497) and was half of it in CuCl (whose measured phonon we took from memory), and holes, edges of d or f bands and compounds of Pb, Bi or Po weren't tested."}, "notes": ["Spin–orbit coupling is left out. Where an edge is made of the levels of Ta, other than s levels, it can change that carrier's mass severalfold, and the other values change with the mass.", "Masses are in electron masses, at the polar phonons' energy from each band edge, and α is the Fröhlich coupling. The model leaves out short-range forces, which can trap a carrier whatever its α.", "Here k is in the reciprocal vectors of the cell that is given.", "The remaining notes are on the crystal's structure and ground state.", "In a wide-gap oxide of Ti, V, Nb, Ta, Mo or W, the gap in r²SCAN is typically 0 to 15% below the measured edge of absorption, by our tests."], "values": {"electron_frohlich_coupling": 2.23, "electron_polaron_binding_meV": 187, "electron_polaron_mass_m_e": 1.7, "hole_frohlich_coupling": null, "hole_polaron_binding_meV": null, "hole_polaron_mass_m_e": null, "mean_longitudinal_polar_phonon_meV": 81}, "structure": {"cell": {"a": 4.595, "b": 5.574, "c": 4.966, "beta": 90.53}, "sites": [["Ga", "2e", 0, 0.1617, 0.25], ["Ta", "2f", 0.5, 0.6797, 0.25], ["O", "4g", 0.229, 0.1139, 0.9207], ["O", "4g", 0.2718, 0.386, 0.4194]], "relaxed_in": "r²SCAN", "starting_structure": "a calculated one from the Materials Cloud three-dimensional crystals database, as copied in the data set Massive Atomic Diversity"}, "ground_state": {"method": "r²SCAN", "program": "dft", "energy_above_hull_meV_per_atom": 0, "magnetic_order": "none"}, "notes_on_the_results": {"notes": ["ε∞ is 4.63 and ε₀ is 21.3, and 1/ε∞ − 1/ε₀, as a mean over directions, is 0.169. The longitudinal polar modes that screen most lie between 48 and 101 meV.", "Electrons, at a point near k = (0.12, 0.01, −0.45): the conductivity mass is 1.1, and α uses ⟨√m⟩² = 1.0. Summed over the polar modes, α is 2.23, and with a mean phonon of 81 meV the length √(ħ/2mω) is 6.8 Å. The polaron is bound by 187 meV, and its mass is 1.7. Another valley at a point near k = (0.3, 0.5, 0.33), 0.12 eV further from the gap, is left out.", "Holes, at a point near k = (0.37, 0, −0.1): the conductivity mass is 3.7, and α uses ⟨√m⟩² = 2.8. Summed over the polar modes, α is 3.70, and with a mean phonon of 81 meV the length √(ħ/2mω) is 4.1 Å. The polaron is bound by 318 meV, and its mass is 8.6. So heavy a carrier, with so short a length, may really be a small polaron, which this model doesn't describe. The conductivity mass and the polaron's mass are unsure, since they depend on how the band is interpolated and averaged between the calculated directions. None of these numbers for the holes counts as a value, since in r²SCAN another valley at a point near k = (0, 0.02, 0), or a flat stretch of the band, lies within 0.05 eV of their edge, and the model leaves that out.", "Each band within 0.12 eV of an edge is calculated out to 0.4 Å⁻¹ from it, and interpolated smoothly between the calculated directions. The conductivity mass is from the carriers' mean squared speed in those bands, by Boltzmann's weights. Their kT is set to two fifths of the phonons' energy, so that a parabolic band's current would be carried at that energy.", "For the coupling and the range of masses, a band is taken as a parabola in each direction, which understates α and the polaron's mass where it flattens further out. Where it doesn't reach the phonons' energy, the parabola is fitted where it comes nearest to that, and is rough. In the coupling, a split-off band counts by its Boltzmann factor at 300 K, or is left out if it's over 0.04 eV away and flat in some direction. A polaron's mass is the conductivity mass times the factor that Feynman's whole solution gives for the ellipsoid that best fits its band."]}, "run_times": {"this_property": ["r²SCAN DFPT Γ-point phonons, permittivity and Born charges with their ground state (12 atoms, 72 k-points, 288-point k-mesh for the field's response in a reduced basis): 5.2 min on 16 vCPUs (Intel Xeon).", "r²SCAN single point with band energies, 2 runs (12 atoms, 72 k-points): 7 s (bands at 393 k-points) and 8 s (bands at 197 k-points) on 16 vCPUs.", "r²SCAN single point with band energies, 8 runs (12 atoms, 72 k-points): from 7 s (bands at 1 k-point) to 12 s (bands at 54 k-points) on 4 vCPUs, summing to 77 s.", "Together these used 93 vCPU-minutes."]}}